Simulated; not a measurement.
{"formula": "C24H34N4O6", "space_group": "P-1", "property": "relaxed structure and formation energy", "method": {"name": "r²SCAN+rVV10", "program": "dft", "known_error": "On molecular and organic crystals with hydrogen in our tests, none with a Hubbard U, it put 14 formation energies 0.1 eV per atom below their measured enthalpies, and made volumes 5% too small, on average. Its competing phases and elements may have used any of our builds. Put on one zero, their energies agreed within 0.13 meV per atom in nine of ten, but about one magnetic run in fifty ended in another state."}, "notes": ["The hull is built from a list of measured and predicted phases of these elements, in the same method. Most of those were relaxed by a learned potential and then loosely by DFT, which in a few left the potential's cell as it was.", "The formation energy leaves out zero-point energy, which matters with so much hydrogen, and in our tests those of compounds rich in N–H bonds lay 0.06 to 0.19 eV per atom below their measured enthalpies.", "The cohesive energy is relative to free atoms, and not to free molecules.", "An organic compound can lie far above the hull and still keep, since its bonds change only over high barriers.", "The groups are judged by their atoms' distances, and leave out bonds to metals.", "A label such as C1 counts that element's sites, in the structure's order.", "The formation energy is relative to graphite, H₂ molecules, O₂ molecules and N₂ molecules.", "Our list of phases has no other structure of this formula, so none was compared.", "In a crystal of molecules, the gap in r²SCAN+rVV10 was typically 35 to 45% narrower than by G₀W₀ in our tests."], "values": {"formation_energy_eV_per_atom": -0.3, "energy_above_hull_meV_per_atom": 119, "cohesive_energy_eV_per_atom": 4.72, "band_gap_eV": 3.57, "gap_is_direct": true, "least_direct_gap_eV": 3.57, "density_g_per_cm3": 1.42, "volume_Å3_per_atom": 8.16, "magnetic_order": "none", "covalent_groups_of_non_metals_per_formula_unit": {"C10H18O4": 1, "C7H8N2O": 2}, "dimensions_of_bonding": 0, "is_polar": false, "nearest_neighbours_Å": {"H–N": 1.02, "H–O": 1.04, "C–H": 1.08, "C–O": 1.22, "C–N": 1.34}, "neighbours": {"C1, C5, C8 and C11": "2 H at 1.10 Å (105 to 106° apart) and 2 C at 1.50 to 1.53 Å (C–C–C 111 to 116°)", "C2, C3 and C4": "1 H at 1.08 Å and 2 C at 1.38 to 1.40 Å (C–C–C 117 to 120°)", "C6": "2 O at 1.23 and 1.32 Å (124° apart) and 1 C at 1.50 Å", "C7": "1 H at 1.09 Å, 1 N at 1.34 Å and 1 C at 1.38 Å (N–C–C 123°)", "C9": "2 N at 1.34 and 1.38 Å and 1 C at 1.40 Å", "C10": "3 H at 1.09 Å and 1 C at 1.50 Å", "C12": "1 O at 1.22 Å, 1 N at 1.37 Å and 1 C at 1.50 Å", "H1, H2, H3, H4, H5, H6, H7, H8, H9, H10, H11, H12, H14, H16 and H17": "1 C at 1.08 to 1.10 Å", "H13": "1 O at 1.04 Å, facing 1 N at 1.58 Å (O–H···N 171°)", "H15": "1 N at 1.02 Å, facing 1 O at 1.86 Å (N–H···O 174°)", "O1 and O3": "1 C at 1.22 to 1.23 Å", "O2": "1 H at 1.04 Å and 1 C at 1.32 Å", "N1": "2 C at 1.34 Å (119° apart)", "N2": "1 H at 1.02 Å and 2 C at 1.37 and 1.38 Å (C–N–C 129°)"}, "lowest_mixture_of_other_formulas": [{"formula": "NH3·H2O", "space_group": "Pbca", "share_of_atoms": 0.412, "formation_energy_eV_per_atom": -0.675}, {"formula": "C", "share_of_atoms": 0.316}, {"formula": "CH4", "space_group": "I-43m", "share_of_atoms": 0.184, "formation_energy_eV_per_atom": -0.258, "structure_is_from": "the Materials Project"}, {"formula": "H2O", "space_group": "R-3", "share_of_atoms": 0.088, "formation_energy_eV_per_atom": -1.067, "structure_is_from": "the Materials Project"}], "energy_above_that_mixture_meV_per_atom": 119}, "structure": {"cell": {"a": 5.282, "b": 6.437, "c": 16.722, "alpha": 93.11, "beta": 91.68, "gamma": 102.15}, "sites": [["C", "2i", 0.0033, 0.4105, 0.1059], ["C", "2i", 0.0151, 0.7872, 0.3651], ["C", "2i", 0.0937, 0.8972, 0.2976], ["C", "2i", 0.1286, 0.622, 0.3865], ["C", "2i", 0.1409, 0.2271, 0.1126], ["C", "2i", 0.1754, 0.5607, 0.828], ["C", "2i", 0.2852, 0.8338, 0.2538], ["C", "2i", 0.2922, 0.2001, 0.0378], ["C", "2i", 0.3219, 0.5696, 0.3389], ["C", "2i", 0.3733, 0.8607, 0.5849], ["C", "2i", 0.4306, 0.0152, 0.0385], ["C", "2i", 0.4397, 0.2857, 0.4179], ["H", "2i", -0.0006, 0.0798, 0.1212], ["H", "2i", 0.0092, 0.027, 0.2787], ["H", "2i", 0.1124, 0.6067, 0.9505], ["H", "2i", 0.0712, 0.5335, 0.4382], ["H", "2i", 0.1333, 0.1719, 0.5976], ["H", "2i", 0.1444, 0.5613, 0.1035], ["H", "2i", 0.1605, 0.1785, 0.9847], ["H", "2i", 0.2197, 0.8068, 0.5386], ["H", "2i", 0.271, 0.2562, 0.1662], ["H", "2i", 0.2845, 0.8663, 0.6426], ["H", "2i", 0.2893, 0.8681, 0.0481], ["H", "2i", 0.3559, 0.9128, 0.2006], ["H", "2i", 0.4095, 0.3823, 0.7907], ["H", "2i", 0.434, 0.3483, 0.0305], ["H", "2i", 0.4174, 0.6122, 0.689], ["H", "2i", 0.4296, 0.9617, 0.9103], ["H", "2i", 0.474, 1.0196, 0.5711], ["O", "2i", 0.2086, 0.6736, 0.7709], ["O", "2i", 0.2944, 0.4034, 0.8388], ["O", "2i", 0.2922, 0.2923, 0.4726], ["N", "2i", 0.3965, 0.6741, 0.2733], ["N", "2i", 0.4531, 0.4102, 0.3534]], "relaxed_in": "r²SCAN+rVV10", "before_relaxation": {"source": "a measured one from the Crystallography Open Database", "space_group": "P-1", "cell": {"a": 5.377, "b": 6.542, "c": 17.066, "alpha": 92.81, "beta": 90.25, "gamma": 101.31}, "sites": [["C", "2i", 0.0091, 0.4093, 0.1064], ["C", "2i", 0.0259, 0.7878, 0.3681], ["C", "2i", 0.0971, 0.8923, 0.3], ["C", "2i", 0.1413, 0.6267, 0.3888], ["C", "2i", 0.1417, 0.2252, 0.1116], ["C", "2i", 0.1672, 0.562, 0.8274], ["C", "2i", 0.2838, 0.8278, 0.2551], ["C", "2i", 0.2958, 0.2002, 0.0381], ["C", "2i", 0.3284, 0.5722, 0.3399], ["C", "2i", 0.3688, 0.8549, 0.5869], ["C", "2i", 0.4281, 0.0138, 0.0377], ["C", "2i", 0.444, 0.2894, 0.4164], ["H", "2i", 0.0137, 0.096, 0.1177], ["H", "2i", 0.0202, 0.0036, 0.285], ["H", "2i", 0.0891, 0.6077, 0.9435], ["H", "2i", 0.0947, 0.5547, 0.4352], ["H", "2i", 0.102, 0.1726, 0.5996], ["H", "2i", 0.1402, 0.5383, 0.1042], ["H", "2i", 0.1816, 0.1848, 0.9916], ["H", "2i", 0.2321, 0.8047, 0.5484], ["H", "2i", 0.2555, 0.2471, 0.1582], ["H", "2i", 0.2974, 0.858, 0.6395], ["H", "2i", 0.2996, 0.8854, 0.0448], ["H", "2i", 0.3339, 0.898, 0.2086], ["H", "2i", 0.386, 0.389, 0.7954], ["H", "2i", 0.4255, 0.3291, 0.0332], ["H", "2i", 0.426, 0.601, 0.6816], ["H", "2i", 0.4516, 0.9679, 0.9173], ["H", "2i", 0.4554, 0.9959, 0.5748], ["O", "2i", 0.1998, 0.6716, 0.7713], ["O", "2i", 0.2853, 0.4058, 0.8377], ["O", "2i", 0.2944, 0.2932, 0.4697], ["N", "2i", 0.3979, 0.6712, 0.2738], ["N", "2i", 0.4604, 0.4142, 0.3535]]}}, "measured": ["Measured at 100 K: a = 5.377 Å, b = 6.542 Å, c = 17.066 Å, α = 92.81°, β = 90.25° and γ = 101.31° (Crystal Growth & Design, 2006; COD 4504646). The relaxed volume is 5.7% smaller. In the measured cell, the relaxed fractional coordinates put every atom but H within 0.08 Å of its measured place, and every H within 0.21 Å. A measured place of H is often rough, above all where it was found with X-rays, which hardly see H and put it too near the atom that it is bonded to."], "notes_on_the_results": {"notes": ["DFT reaches this structure both by itself and after a learned potential has taken the relaxation's first steps. No distortion of lower symmetry was looked for, except any that an order of spins or orbitals brings, so the crystal may be unstable against one.", "Its volume ends 6% smaller than in the measured structure from which it began. The calculation leaves out thermal and zero-point expansion.", "The strongest bonds, judged by their lengths, form separate C₁₀H₁₈O₄ and C₇H₈ON₂ groups, and the shortest contact between those is H–N at 1.58 Å. Between atoms other than H it is O–N at 2.62 Å.", "No moments survive from a start with parallel spins.", "The band gap is direct, at the zone-boundary point k = (0.5, 0, 0). Here k is in the reciprocal axes of the conventional cell."]}, "run_times": {"relaxation_and_ground_state": ["The learned potential PET-MAD, first guess at the structure, which DFT may not use (68 atoms): 46 s on 4 vCPUs (AMD EPYC).", "r²SCAN+rVV10 single point, 2 runs (68 atoms, 18 k-points, spin-polarised): 9 to 10 s each on 16 vCPUs (AMD EPYC).", "r²SCAN+rVV10 relaxation, 5 runs (68 atoms): from 8 s (18 k-points, 2 steps) to 22 s (18 k-points, 15 steps) on 16 vCPUs, summing to 75 s.", "r²SCAN+rVV10 single point with band energies, 2 runs (68 atoms, 18 k-points): 5 s (bands at 7 k-points) and 14 s (bands at 78 k-points) on 16 vCPUs (AMD EPYC).", "Together these used 33 vCPU-minutes."]}}